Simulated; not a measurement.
{"formula": "Ba2ErCl7", "space_group": "P2_1/c", "property": "electronic permittivity and Born charges", "method": {"name": "HSE06 perturbation theory, with the ions held, on the structure from r²SCAN+rVV10", "program": "our DFT code", "known_error": "In our tests of HSE06 on 19 crystals without moments, the electronic permittivity was typically 2% from the measured one, and at worst 35% too low, but no tested crystal had 4f in the core."}, "notes": ["The indices and the reflectance, at normal incidence, hold well below the gap and above the vibrations, and the polarisability is by Clausius and Mossotti's relation. A single permittivity is a mean over directions, and the single index and the reflectance follow from the mean electronic permittivity. The principal indices are listed lowest first, and the birefringence is their spread.", "Tensors have x along a and y in the plane of a and b, and a Born tensor is that of the atom at its site's listed position, with a row for each direction of the field. An element's sites are numbered in the structure's order.", "The structure's stability wasn't tested in HSE06.", "The remaining notes are on the crystal's structure and ground state.", "Er is calculated as trivalent, with its 4f electrons held in the core, so their moment and levels are left out. Its PAW file is pslibrary's, regenerated with an added f projector that was set by agreement with VASP.", "The gap in r²SCAN+rVV10 is usually too narrow, but the 4f levels that are left out, above all Pr's and Tb's, can really lie inside a wide gap, and make the real one narrower still."], "caution": "Some of these results are doubtful; see the notes after them.", "values": {"electronic_permittivity": 3.11, "refractive_index": 1.76, "principal_refractive_indices": [1.752, 1.769, 1.773], "birefringence": 0.02, "reflectance_below_the_gap": 0.076, "electronic_polarisability_Å3_per_formula_unit": 26.9, "electronic_permittivity_tensor": [[3.08, 0, 0.03], [0, 3.13, 0], [0.03, 0, 3.13]], "born_charges_e": [{"site": "Ba1", "mean": 2.75, "tensor": [[2.56, -0.04, -0.03], [0.01, 2.95, 0.11], [0.03, 0.03, 2.75]]}, {"site": "Ba2", "mean": 2.74, "tensor": [[2.73, -0.08, 0.08], [-0.01, 2.61, -0.15], [0.02, -0.23, 2.88]]}, {"site": "Er", "mean": 3.55, "tensor": [[3.46, -0.05, 0.06], [-0.08, 3.63, 0.22], [0.06, 0.15, 3.58]]}, {"site": "Cl1", "mean": -1.31, "tensor": [[-1.32, -0.24, 0.04], [-0.24, -1.38, -0.02], [0.02, -0.06, -1.22]]}, {"site": "Cl2", "mean": -1.29, "tensor": [[-1.28, -0.04, -0.21], [-0.01, -1.19, -0.01], [-0.21, -0.01, -1.4]]}, {"site": "Cl3", "mean": -1.31, "tensor": [[-1.16, 0.26, -0.11], [0.22, -1.95, -0.16], [-0.12, -0.19, -0.81]]}, {"site": "Cl4", "mean": -1.3, "tensor": [[-1.13, 0.12, 0.22], [0.12, -0.79, 0.02], [0.21, 0.02, -1.97]]}, {"site": "Cl5", "mean": -1.26, "tensor": [[-1.43, -0.2, -0.24], [-0.23, -1.22, 0.35], [-0.25, 0.34, -1.14]]}, {"site": "Cl6", "mean": -1.3, "tensor": [[-1.23, 0.14, 0.05], [0.18, -1.54, -0.01], [0.04, 0, -1.14]]}, {"site": "Cl7", "mean": -1.28, "tensor": [[-1.2, 0.02, 0.15], [0.01, -1.13, 0.06], [0.19, 0.06, -1.52]]}]}, "structure": {"cell": {"a": 6.74, "b": 15.465, "c": 10.463, "beta": 90.56}, "sites": [["Ba", "4e", 0.2363, 0.0611, 0.3238], ["Ba", "4e", 0.2366, 0.7201, 0.4506], ["Er", "4e", 0.283, 0.1268, 0.782], ["Cl", "4e", 0.0116, 0.2429, 0.3022], ["Cl", "4e", 0.0131, 0.105, 0.586], ["Cl", "4e", 0.2094, 0.5408, 0.2861], ["Cl", "4e", 0.2114, 0.1396, 0.0296], ["Cl", "4e", 0.3678, 0.5701, 0.6225], ["Cl", "4e", 0.5001, 0.2284, 0.2961], ["Cl", "4e", 0.4977, 0.6044, 0.9287]], "relaxed_in": "r²SCAN+rVV10", "starting_structure": "a measured one from the Crystallography Open Database"}, "ground_state": {"method": "r²SCAN+rVV10", "program": "our DFT code", "energy_above_hull_meV_per_atom": 0, "magnetic_order_without_4f_moments": "none"}, "notes_on_the_results": {"notes": ["The field's k-mesh was a little too coarse. So HSE06's response is corrected by two thirds of the change that r²SCAN shows from that mesh to a converged one, since HSE06's electronic permittivity changed by about that share in our tests. Uncorrected, the mean electronic permittivity is 3.11.", "The remaining notes are on the crystal's structure and ground state.", "Learned potentials relaxed some other structures of this formula and put them higher, and DFT didn't calculate them, so one may still be lower."]}, "run_times": {"this_property": ["Our DFT code, HSE06 single point (40 atoms, 4 k-points): 4.6 min on 16 vCPUs (Intel Xeon).", "Our DFT code, HSE06 DFPT permittivity and Born charges with their ground state (40 atoms, 4 k-points): 38 min on 32 vCPUs (Intel Xeon).", "Our DFT code, r²SCAN DFPT permittivity and Born charges with their ground state, 2 runs (40 atoms): 3.8 min (4 k-points) and 15 min (12 k-points) on 16 vCPUs (Intel Xeon).", "Together these used 27 vCPU-hours."]}}